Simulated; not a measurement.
{"formula": "Ca3Y2ScTe6", "space_group": "C2/m", "property": "Bader charges", "method": {"name": "r²SCAN+rVV10, with Bader's analysis of the density", "program": "our DFT code", "known_error": "In our tests on over 100 crystals, our DFT code's and VASP's mean charges of an element differed by 0.01 e in the median, and by about 0.3 e at most, in perchlorates, where our DFT code's match a calculation with all the electrons."}, "notes": ["A Bader charge is not an oxidation state: in a salt it's usually smaller, and in an alloy it also counts how the atoms share the space.", "Our own script averages the atoms' charges, and gives any maximum of the density on a bond between two like atoms of a non-metal or metalloid to those atoms.", "Electrons between the atoms, as in an electride, count as an atom's unless the density has a maximum there.", "The values leave out spin–orbit coupling."], "values": {"mean_charges_e": {"Ca": 1.41, "Y": 1.7, "Sc": 1.55, "Te": -1.53}, "mean_basin_volumes_Å3": {"Ca": 14.5, "Y": 17.1, "Sc": 13.3, "Te": 43.7}}, "structure": {"cell": {"a": 19.13, "b": 4.34, "c": 8.793, "beta": 104.37}, "sites": [["Ca", "2a", 0, 0, 0], ["Ca", "4i", 0.3317, 0, 0.6656], ["Y", "4i", 0.3346, 0, 0.1683], ["Sc", "2c", 0, 0, 0.5], ["Te", "4i", 0.1619, 0, 0.5826], ["Te", "4i", 0.1677, 0, 0.0815], ["Te", "4i", 0.4997, 0, 0.7376]], "relaxed_in": "r²SCAN+rVV10", "starting_structure": "a calculated one from the Alexandria database"}, "ground_state": {"method": "r²SCAN+rVV10", "program": "our DFT code", "energy_above_hull_meV_per_atom": 44, "magnetic_order": "none"}, "run_times": {"this_property": ["Our DFT code, r²SCAN+rVV10 single point with Bader charges (12 atoms, 288 k-points): 25 s on 16 vCPUs (AMD EPYC)."]}}